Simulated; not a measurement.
{"formula": "UNI", "space_group": "P4/nmm", "property": "plasma frequency and Fermi velocity", "method": {"name": "r²SCAN+rVV10", "program": "The DFT code and BoltzTraP2 26.3.1", "known_error": "In our tests on 28 metals, its plasma frequencies missed the measured ones by 13% in the median and were mostly too high, most of all in the magnets Fe and FeSn, at 1.7 and 2.6 times the measured."}, "notes": ["BoltzTraP2 interpolated the bands from 355 irreducible k-points. The sums over the Fermi surface are at 300 K, without spin–orbit coupling. The plasma frequency is Drude's, unscreened. All electrons are taken to have one mean free path λ, which isn't calculated. Correlations that make electrons heavier are left out.", "In reality an actinide's 5f bands are much changed by spin–orbit coupling and by correlation, which are left out, so these figures are only a rough guide wherever those bands reach the Fermi level.", "These are the figures of the magnetic order that is given, and can change much with that order.", "The remaining notes are on the crystal's structure and ground state.", "A partly filled 5f shell has several states in r²SCAN, and a calculation can end in one that is up to 0.1 eV per atom above the lowest, with another gap and another ranking of the magnetic orders. In our tests against measurement, r²SCAN bound U₂N₃ too strongly, by 0.12 to 0.15 eV per atom, though it had UN's formation energy right.", "The ground state's moments on uranium are the spins alone, without the orbital moments that spin–orbit coupling brings. The real moments on uranium, and their order, may be quite different, or they may vanish.", "r²SCAN+rVV10 can give a metal moments that are too large, or that the real one lacks, and can choose the wrong order."], "caution": "The crystal's structure or ground state is in some doubt; see the notes after the results.", "values": {"plasma_frequency_eV": 0.9, "rms_fermi_velocity_1e5_m_per_s": 1.23, "resistivity_times_mean_free_path_1e-16_ohm_m2": 81.8, "lowest_plasma_frequency_eV": 0.21, "highest_plasma_frequency_eV": 1.09, "resistivity_times_mean_free_path_along_best_axis_1e-16_ohm_m2": 56.0, "resistivity_times_mean_free_path_along_worst_axis_1e-16_ohm_m2": null, "spin_polarisation_of_current_percent": 100}, "structure": {"origin_choice": 2, "cell": {"a": 3.909, "c": 9.418}, "sites": [["U", "2c", 0.25, 0.25, 0.1218], ["N", "2a", 0.75, 0.25, 0], ["I", "2c", 0.25, 0.25, 0.669]], "relaxed_in": "r²SCAN+rVV10", "starting_structure": "a measured one from the Crystallography Open Database"}, "ground_state": {"method": "r²SCAN+rVV10", "program": "dft", "energy_above_hull_meV_per_atom": 0, "magnetic_order": "ferromagnetic", "kind_of_order_is_decided_in_this_method": false}, "notes_on_the_results": {"notes": ["The plasma frequency is 1.09 eV in the ab plane and 0.21 along c, with a root mean square of 0.90.", "The resistivity times λ is 56.0 × 10⁻¹⁶ Ω m² in the ab plane and 1100 along c, with a harmonic mean of 81.8. A product of over 999 isn't given as a value, since it is only rough, and the k-mesh's noise can make it far too low.", "The mean plasma frequency is 0.90 eV for the majority spin and 0.00 eV for the minority spin, which add in squares. In these sums the two spins have 0.49 and 0.00 states per eV and atom. With one relaxation time, the current's spin polarisation is 100%, in favour of the majority spin.", "The remaining notes are on the crystal's structure and ground state.", "The magnetic order is undecided, since the lowest states are too close to rank with confidence.", "r²SCAN puts the filled 5f levels of uranium too high and the empty ones too low, which can close a gap, and then makes its magnetic order unreliable. Such salts are usually insulators, so the real crystal may well have a gap.", "Spin–orbit coupling takes the ground state's density of states at the Fermi level from 0.48 to 0.37 per eV per atom."]}, "run_times": {"this_property": ["r²SCAN+rVV10 single point with band energies, 5 runs (6 atoms, 1,024 k-points, spin-polarised): from 27 s (bands at 60 k-points) to 45 s (bands at 147 k-points) on 16 vCPUs (AMD EPYC), summing to 3.1 min.", "BoltzTraP2, band interpolation and Boltzmann transport, 3 runs (6 atoms, 5 bands): from 4 s (60 irreducible k-points) to 4 s (355 irreducible k-points) on 4 vCPUs (AMD EPYC), summing to 12 s.", "Together these used 51 vCPU-minutes."]}}